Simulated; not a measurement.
{"formula": "Ba2LuRuO6", "space_group": "Fm-3m", "property": "band gap", "method": {"name": "HSE06, without phonons or spin–orbit coupling", "program": "dft", "known_error": "In our one test on a magnet of a 4d or 5d metal HSE06's gap was about 2 eV wider than the measured one, and in 44 magnetic insulators of 3d metals it missed by 0.7 eV on average."}, "notes": ["Whether the gap is direct is judged in the zone of the magnetic cell, which is twice as large as the crystal's primitive cell and folds its bands.", "The remaining notes are on the crystal's structure and ground state.", "r²SCAN can choose the wrong magnetic order, or give one to a crystal that really has none."], "caution": "The crystal's structure or ground state is in some doubt; see the notes after the results.", "values": {"band_gap_eV": 2.18, "gap_type": "indirect", "least_direct_gap_eV": 2.31}, "structure": {"cell": {"a": 8.281}, "sites": [["Ba", "8c", 0.25, 0.25, 0.25], ["Lu", "4a", 0, 0, 0], ["Ru", "4b", 0.5, 0.5, 0.5], ["O", "24e", 0.2633, 0, 0]], "relaxed_in": "r²SCAN", "starting_structure": "a measured one from the Crystallography Open Database"}, "ground_state": {"method": "r²SCAN", "program": "dft", "energy_above_hull_meV_per_atom": 0, "band_gap_eV": 0.91, "magnetic_order": "antiferromagnetic"}, "notes_on_the_results": {"notes": ["The remaining notes are on the crystal's structure and ground state.", "The ground state leaves out spin–orbit coupling, which is strong on Ru, and can change or remove the moments, and with them the order and any gap."]}, "run_times": {"this_property": ["HSE06 single point (20 atoms, 32 k-points, spin-polarised): 24 s on 16 vCPUs (AMD EPYC)."]}}